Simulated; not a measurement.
{"series": "Al0.75Sc0.25N with 4 X on cation sites, in a cell of 48 formula units, as a film at -3% strain", "what_changes": "the element X", "about": "These values are gathered from the members' own records, and the series may have further members that aren't given here. A pair of members is compared in the methods that have both. The methods disagree on it if two put it in opposite orders, each by more than any stated margin, and it's otherwise too close to tell if one is within that margin. Signs are counted likewise. A percentage is null where the mean size is within the margin. Agreement between methods doesn't show that they're right.", "quantities": [{"quantity": "the wurtzite phase's gap, in eV", "methods_and_checks": ["DFT, from structures that the learned potential PET-MAD proposed. Each semilocal functional has its own relaxations, and any other method is a single point on those of r²SCAN+rVV10. A film is a bulk cell, strained from its own composition's stress-free wurtzite phase. The gap counts a defect's level. The nearest checks against measurements follow. The HSE06 gap, against AlScN, AlBN, AlYN and ZnMgO films: 12% off on 13 values (mark 10%); the changes are 39% off; 7 of 8 go the right way. This missed our marks."], "members": [{"member": "B", "r²SCAN+rVV10": 2.83, "r²SCAN": 2.84, "PBEsol": 2.46, "LDA": 2.46, "HSE06": 3.63}, {"member": "Y", "r²SCAN+rVV10": 3.71, "r²SCAN": 3.74, "PBEsol": 3.28, "LDA": 3.26, "HSE06": 4.6}, {"member": "La", "r²SCAN+rVV10": 2.98, "r²SCAN": 3.02, "PBEsol": 2.6, "LDA": 2.54, "HSE06": 3.84}, {"member": "Ga", "r²SCAN+rVV10": 4.03, "r²SCAN": 4.05, "PBEsol": 3.59, "LDA": 3.57, "HSE06": 4.94}], "agreement": {"margin": 0.03, "all methods": {"on_each_member's_sign": {"agree": 4, "disagree": 0}, "on_each_pair's_order": {"agree": 6, "disagree": 0}}, "r²SCAN against r²SCAN+rVV10": {"on_each_member's_sign": {"agree": 4, "disagree": 0}, "on_each_pair's_order": {"agree": 6, "disagree": 0}, "mean_difference": 0.025, "mean_absolute_difference_as_percent_of_the_mean_size": 0.7, "mean_absolute_difference_in_changes_between_members_as_percent_of_their_mean_size": 2.3}, "PBEsol against r²SCAN+rVV10": {"on_each_member's_sign": {"agree": 4, "disagree": 0}, "on_each_pair's_order": {"agree": 6, "disagree": 0}, "mean_difference": -0.405, "mean_absolute_difference_as_percent_of_the_mean_size": 12.0, "mean_absolute_difference_in_changes_between_members_as_percent_of_their_mean_size": 6.0}, "LDA against r²SCAN+rVV10": {"on_each_member's_sign": {"agree": 4, "disagree": 0}, "on_each_pair's_order": {"agree": 6, "disagree": 0}, "mean_difference": -0.43, "mean_absolute_difference_as_percent_of_the_mean_size": 12.7, "mean_absolute_difference_in_changes_between_members_as_percent_of_their_mean_size": 6.5}, "HSE06 against r²SCAN+rVV10": {"on_each_member's_sign": {"agree": 4, "disagree": 0}, "on_each_pair's_order": {"agree": 6, "disagree": 0}, "mean_difference": 0.865, "mean_absolute_difference_as_percent_of_the_mean_size": 25.5, "mean_absolute_difference_in_changes_between_members_as_percent_of_their_mean_size": 8.3}}}, {"quantity": "the barrier to uniform reversal by the layered hexagonal structure, in meV per formula unit", "methods_and_checks": ["DFT, from structures that the learned potential PET-MAD proposed. Each semilocal functional has its own relaxations, and any other method is a single point on those of r²SCAN+rVV10. A film is a bulk cell, strained from its own composition's stress-free wurtzite phase. A barrier is its top over the starting state, so it leaves out the larger climb from any lower structure on the way. Barriers have no measured values. The nearest checks against measurements follow, for r²SCAN+rVV10. The steepest slope of a uniform reversal's energy against its polarisation, in stress-free cells, against alloy films' coercive fields: 4.0 times as large on 9 values (mark 50%). This missed our marks. In clamped AlScN it's 6 times. Films switch by nuclei and moving walls. That slope's relative changes, against those of coercive fields: the changes are 39% off; 12 of 14 go the right way. This met our marks."], "members": [{"member": "B", "r²SCAN+rVV10": 344.3, "r²SCAN": 346.6, "PBEsol": 313.7, "LDA": 318.2, "HSE06": 339.9}, {"member": "Y", "note": "Its own record lists a doubt. In LDA the band by the layered hexagonal structure settled on another way than in r²SCAN+rVV10, so its top (409.2 meV per formula unit) isn't counted as this route's barrier.", "r²SCAN+rVV10": 502.3, "r²SCAN": 505.1, "PBEsol": 452.8, "HSE06": 493.8}, {"member": "La", "note": "Its own record lists a doubt. In LDA the band by the layered hexagonal structure settled on another way than in r²SCAN+rVV10, so its top (455.2 meV per formula unit) isn't counted as this route's barrier.", "r²SCAN+rVV10": 466.9, "r²SCAN": 459.7, "PBEsol": 442.6, "HSE06": 463.1}, {"member": "Ga", "r²SCAN+rVV10": 553.7, "r²SCAN": 555.7, "PBEsol": 509.6, "LDA": 520.1, "HSE06": 548.5}], "agreement": {"margin": 2.0, "all methods": {"on_each_member's_sign": {"agree": 4, "disagree": 0}, "on_each_pair's_order": {"agree": 6, "disagree": 0}}, "r²SCAN against r²SCAN+rVV10": {"on_each_member's_sign": {"agree": 4, "disagree": 0}, "on_each_pair's_order": {"agree": 6, "disagree": 0}, "mean_difference": -0.025, "mean_absolute_difference_as_percent_of_the_mean_size": 0.8, "mean_absolute_difference_in_changes_between_members_as_percent_of_their_mean_size": 4.6}, "PBEsol against r²SCAN+rVV10": {"on_each_member's_sign": {"agree": 4, "disagree": 0}, "on_each_pair's_order": {"agree": 6, "disagree": 0}, "mean_difference": -37.1, "mean_absolute_difference_as_percent_of_the_mean_size": 8.0, "mean_absolute_difference_in_changes_between_members_as_percent_of_their_mean_size": 13.4}, "HSE06 against r²SCAN+rVV10": {"on_each_member's_sign": {"agree": 4, "disagree": 0}, "on_each_pair's_order": {"agree": 6, "disagree": 0}, "mean_difference": -5.48, "mean_absolute_difference_as_percent_of_the_mean_size": 1.2, "mean_absolute_difference_in_changes_between_members_as_percent_of_their_mean_size": 2.2}, "LDA against r²SCAN+rVV10": {"on_each_member's_sign": {"agree": 2, "disagree": 0}, "on_each_pair's_order": {"agree": 1, "disagree": 0}, "mean_difference": -29.9, "mean_absolute_difference_as_percent_of_the_mean_size": 6.6, "mean_absolute_difference_in_changes_between_members_as_percent_of_their_mean_size": 3.6}}}, {"quantity": "the barrier on the lowest free path found, in meV per formula unit", "methods_and_checks": ["DFT, from structures that the learned potential PET-MAD proposed. Each semilocal functional has its own relaxations, and any other method is a single point on those of r²SCAN+rVV10. A film is a bulk cell, strained from its own composition's stress-free wurtzite phase. A barrier is its top over the starting state, so it leaves out the larger climb from any lower structure on the way. On a free path the rows of atoms needn't reverse in step, so its barrier depends on the cell's size. The main method is r²SCAN+rVV10. The other methods have only the saddle that is highest in the main one. Barriers have no measured values. The nearest checks against measurements follow, for r²SCAN+rVV10. The steepest slope of a uniform reversal's energy against its polarisation, in stress-free cells, against alloy films' coercive fields: 4.0 times as large on 9 values (mark 50%). This missed our marks. In clamped AlScN it's 6 times. Films switch by nuclei and moving walls. That slope's relative changes, against those of coercive fields: the changes are 39% off; 12 of 14 go the right way. This met our marks."], "members": [{"member": "B", "r²SCAN+rVV10": 55.5, "r²SCAN": 55.2, "PBEsol": 45.4, "LDA": 44.4, "HSE06": 49.3}, {"member": "Y", "r²SCAN+rVV10": 68.7, "r²SCAN": 65.9, "PBEsol": 66.1, "LDA": 68.2, "HSE06": 65.4}, {"member": "La", "r²SCAN+rVV10": 58.7, "r²SCAN": 54.5, "PBEsol": 57.2, "LDA": 60.2, "HSE06": 53.4}, {"member": "Ga", "r²SCAN+rVV10": 86.9, "r²SCAN": 81.5, "PBEsol": 83.5, "LDA": 88.3, "HSE06": 79.5}], "agreement": {"margin": 2.0, "all methods": {"on_each_member's_sign": {"agree": 4, "disagree": 0}, "on_each_pair's_order": {"agree": 5, "disagree": 0, "too_close_to_tell": 1}}, "r²SCAN against r²SCAN+rVV10": {"on_each_member's_sign": {"agree": 4, "disagree": 0}, "on_each_pair's_order": {"agree": 5, "disagree": 0, "too_close_to_tell": 1}, "mean_difference": -3.18, "mean_absolute_difference_as_percent_of_the_mean_size": 4.7, "mean_absolute_difference_in_changes_between_members_as_percent_of_their_mean_size": 16.0}, "PBEsol against r²SCAN+rVV10": {"on_each_member's_sign": {"agree": 4, "disagree": 0}, "on_each_pair's_order": {"agree": 6, "disagree": 0}, "mean_difference": -4.4, "mean_absolute_difference_as_percent_of_the_mean_size": 6.5, "mean_absolute_difference_in_changes_between_members_as_percent_of_their_mean_size": 25.5}, "LDA against r²SCAN+rVV10": {"on_each_member's_sign": {"agree": 4, "disagree": 0}, "on_each_pair's_order": {"agree": 6, "disagree": 0}, "mean_difference": -2.18, "mean_absolute_difference_as_percent_of_the_mean_size": 5.4, "mean_absolute_difference_in_changes_between_members_as_percent_of_their_mean_size": 38.1}, "HSE06 against r²SCAN+rVV10": {"on_each_member's_sign": {"agree": 4, "disagree": 0}, "on_each_pair's_order": {"agree": 6, "disagree": 0}, "mean_difference": -5.55, "mean_absolute_difference_as_percent_of_the_mean_size": 8.2, "mean_absolute_difference_in_changes_between_members_as_percent_of_their_mean_size": 12.7}}}, {"quantity": "the polarisation that reverses by the layered hexagonal structure, in μC/cm²", "methods_and_checks": ["DFT, from structures that the learned potential PET-MAD proposed. Each semilocal functional has its own relaxations, and any other method is a single point on those of r²SCAN+rVV10. A film is a bulk cell, strained from its own composition's stress-free wurtzite phase. The nearest checks against measurements follow, for r²SCAN+rVV10. The polarisation, against the remanent one of AlScN, AlBN, AlYN, AlGdN, GaScN and ZnMgO films: 7% off on 15 values (mark 10%); the changes are 37% off; 6 of 6 go the right way. This met our marks."], "members": [{"member": "B", "r²SCAN+rVV10": 137.0, "r²SCAN": 136.9, "PBEsol": 136.3, "LDA": 138.1}, {"member": "Y", "r²SCAN+rVV10": 126.9, "r²SCAN": 126.9, "PBEsol": 126.0, "LDA": 127.6}, {"member": "La", "r²SCAN+rVV10": 127.1, "r²SCAN": 126.9, "PBEsol": 126.3, "LDA": 128.1}, {"member": "Ga", "r²SCAN+rVV10": 135.0, "r²SCAN": 134.8, "PBEsol": 134.5, "LDA": 136.6}], "agreement": {"margin": 0.3, "all methods": {"on_each_member's_sign": {"agree": 4, "disagree": 0}, "on_each_pair's_order": {"agree": 5, "disagree": 0, "too_close_to_tell": 1}}, "r²SCAN against r²SCAN+rVV10": {"on_each_member's_sign": {"agree": 4, "disagree": 0}, "on_each_pair's_order": {"agree": 5, "disagree": 0, "too_close_to_tell": 1}, "mean_difference": -0.125, "mean_absolute_difference_as_percent_of_the_mean_size": 0.1, "mean_absolute_difference_in_changes_between_members_as_percent_of_their_mean_size": 1.8}, "PBEsol against r²SCAN+rVV10": {"on_each_member's_sign": {"agree": 4, "disagree": 0}, "on_each_pair's_order": {"agree": 5, "disagree": 0, "too_close_to_tell": 1}, "mean_difference": -0.725, "mean_absolute_difference_as_percent_of_the_mean_size": 0.6, "mean_absolute_difference_in_changes_between_members_as_percent_of_their_mean_size": 3.4}, "LDA against r²SCAN+rVV10": {"on_each_member's_sign": {"agree": 4, "disagree": 0}, "on_each_pair's_order": {"agree": 5, "disagree": 0, "too_close_to_tell": 1}, "mean_difference": 1.1, "mean_absolute_difference_as_percent_of_the_mean_size": 0.8, "mean_absolute_difference_in_changes_between_members_as_percent_of_their_mean_size": 7.3}}}]}